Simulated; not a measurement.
{"material": "amorphous La₀.₆Mg₀.₄O₁.₃ on GaN", "family": "amorphous insulators on GaN and silicon carbide", "design": {"channel": "GaN", "host": "La", "guest": "Mg", "share": 0.4, "nitrogen": 0}, "what": "one cell of amorphous La₀.₆Mg₀.₄O₁.₃", "formula": "La26Mg17O56", "method": "Quenched from the melt with the learned potential PET-MAD, which also gave the vibrations, and relaxed with its cell in r²SCAN (our DFT code). The gap with vibrations is from one snapshot, so its difference from the gap at rest is noisy. A gap is at Γ. It passes over one filled level for every 20 anions, and up to as many empty ones that are spread over fewer than ten atoms. The optical permittivity is from r²SCAN in VASP.", "check_against_measurements": {"summary": "Barriers for holes were compared with 18 photoemission values from three groups, mostly of simple oxides on GaN. A change of insulator within one group's values was 0.63 eV off, against 1.03 eV for predicting no change, but among the metal oxides alone it was hardly better than predicting no change. Barriers for electrons failed the same check (1.6 eV off, no better than no change), and oxynitrides, the interface's own dipole and the other properties are unchecked.", "properties": {"barrier for holes": {"bar": "missed, with an error in a change of 0.63 eV, where 0.5 was allowed and predicting no change gives 1.03", "least_change_taken_as_resolved": "0.65 eV"}}, "failed": {"barrier for electrons": "an error in a change of 1.63 eV, against a bar of 0.50 and 1.60 for predicting no change"}}, "known_limit": "Against 12 measured cases on GaN and SiC, ten of this method's conduction edges were within about 0.8 eV, as often high as low. MgO's was about 3 eV too low, and that of an oxide of Al and Ti 1.5 eV too high. So a change in the barrier for electrons between insulators was no better than predicting none.", "caveats": ["By our own rule, a cell is partly crystallised if its cations' strongest Bragg peak is over half a perfect crystal's. Glassy ones have 0.15 to 0.4 of it, and some lie between.", "The hybrid's gaps of these glasses can miss those of real films by about 2 eV either way. Silica's is 9.9 eV against a measured 8.9 (Afanas'ev and Stesmans, 2000), and MgO's barriers on GaN are 2.3 eV for holes and 0.1 for electrons, against a measured 1.2 and 2.8 (Supardan and colleagues, 2019)."], "quench_ps": 13.8, "partly_crystallised": false, "density_g_cm3": 5.182, "optical_permittivity_zz": 3.779, "gap_ev": {"r2scan": 3.671, "hse06": 4.665, "dielectric_dependent_pbe0": 5.528, "dielectric_dependent_pbe0_with_vibrations": 5.314}, "cations": {"La": {"anions_around": 6.077, "median_bond_angstrom": 2.458}, "Mg": {"anions_around": 4.353, "median_bond_angstrom": 1.995}}, "largest_force_left_ev_angstrom": 0.206, "structure_from_learned_potential": {"lattice_angstrom": [[11.649, 0.0, 0.0], [0.0, 11.649, 0.0], [0.0, 0.0, 11.649]], "sites_fractional": [["O", 0.2925, 0.5595, 0.56], ["Mg", 0.1329, 0.6027, 0.602], ["O", 0.0464, 0.4924, 0.5046], ["O", 0.3845, 0.9443, 0.0686], ["La", 0.5695, 0.9502, 0.4781], ["Mg", 0.1618, 0.3513, 0.1544], ["O", 0.6088, 0.4807, 0.2056], ["La", 0.3045, 0.6226, 0.1047], ["O", 0.2142, 0.2931, 0.6154], ["O", 0.0588, 0.3753, 0.015], ["La", 0.1602, 0.3842, 0.8362], ["O", 0.8296, 0.229, 0.1851], ["Mg", 0.8843, 0.1445, 0.3236], ["O", 0.2562, 0.9604, 0.3038], ["O", 0.9745, 0.7133, 0.9867], ["La", 0.1732, 0.1132, 0.7386], ["La", 0.8051, 0.1246, 0.5969], ["La", 0.3119, 0.6882, 0.4104], ["O", 0.4891, 0.5771, 0.4118], ["La", 0.6676, 0.5495, 0.03], ["O", 0.9285, 0.6686, 0.5924], ["O", 0.2833, 0.5109, 0.9294], ["Mg", 0.2883, 0.1285, 0.2457], ["La", 0.0046, 0.8641, 0.6093], ["O", 0.6819, 0.3433, 0.6173], ["O", 0.1166, 0.5977, 0.7686], ["O", 0.4501, 0.4535, 0.7227], ["O", 0.8474, 0.5017, 0.9543], ["O", 0.0375, 0.1988, 0.8574], ["Mg", 0.748, 0.8417, 0.7333], ["Mg", 0.7016, 0.0679, 0.9052], ["O", 0.3172, 0.2573, 0.8395], ["La", 0.9963, 0.5495, 0.0953], ["O", 0.2898, 0.4507, 0.2002], ["O", 0.6956, 0.6863, 0.6851], ["O", 0.4051, 0.7161, 0.7746], ["Mg", 0.4448, 0.4951, 0.8854], ["O", 0.6673, 0.9055, 0.8646], ["O", 0.8234, 0.0425, 0.0187], ["Mg", 0.2487, 0.9249, 0.9737], ["La", 0.0883, 0.3141, 0.4385], ["La", 0.4523, 0.3832, 0.3005], ["La", 0.8701, 0.3086, 0.895], ["O", 0.7951, 0.9207, 0.5896], ["O", 0.2023, 0.1902, 0.116], ["O", 0.303, 0.0404, 0.5713], ["Mg", 0.1818, 0.037, 0.4459], ["O", 0.7525, 0.1789, 0.7893], ["La", 0.6294, 0.1274, 0.198], ["La", 0.0078, 0.1349, 0.0718], ["O", 0.4394, 0.797, 0.5304], ["O", 0.6608, 0.759, 0.0729], ["O", 0.761, 0.0526, 0.3838], ["O", 0.2353, 0.1907, 0.3871], ["O", 0.6296, 0.2789, 0.3377], ["O", 0.8852, 0.2716, 0.4525], ["O", 0.7796, 0.5555, 0.4353], ["La", 0.3822, 0.1533, 0.994], ["La", 0.7872, 0.3949, 0.2822], ["O", 0.1274, 0.9055, 0.76], ["O", 0.8997, 0.8259, 0.8072], ["O", 0.0843, 0.948, 0.0259], ["La", 0.846, 0.4372, 0.5796], ["O", 0.4169, 0.7379, 0.2352], ["O", 0.4374, 0.3164, 0.503], ["Mg", 0.3289, 0.1965, 0.5242], ["O", 0.2274, 0.7616, 0.9578], ["La", 0.976, 0.6248, 0.3718], ["Mg", 0.0657, 0.8273, 0.8991], ["O", 0.6054, 0.1191, 0.5804], ["Mg", 0.2589, 0.6506, 0.8393], ["O", 0.5923, 0.4081, 0.9091], ["O", 0.0319, 0.4102, 0.2631], ["Mg", 0.3392, 0.4088, 0.6053], ["Mg", 0.4012, 0.9046, 0.2277], ["O", 0.4377, 0.1982, 0.1974], ["La", 0.0899, 0.8793, 0.2244], ["O", 0.4817, 0.623, 0.9926], ["La", 0.5094, 0.6178, 0.6233], ["O", 0.5333, 0.9772, 0.2939], ["O", 0.8378, 0.5821, 0.2006], ["O", 0.3232, 0.005, 0.8462], ["O", 0.5761, 0.1435, 0.9789], ["O", 0.1335, 0.6779, 0.2408], ["La", 0.3143, 0.8698, 0.6782], ["La", 0.9183, 0.6202, 0.8009], ["Mg", 0.7705, 0.6968, 0.536], ["La", 0.8224, 0.8508, 0.0058], ["O", 0.1729, 0.7658, 0.5451], ["La", 0.5613, 0.2794, 0.768], ["Mg", 0.8195, 0.9028, 0.4079], ["O", 0.0152, 0.0621, 0.2609], ["O", 0.9599, 0.8255, 0.3742], ["O", 0.0468, 0.0584, 0.5544], ["Mg", 0.594, 0.2651, 0.4982], ["La", 0.611, 0.6726, 0.2871], ["O", 0.941, 0.4133, 0.7515], ["La", 0.5031, 0.8178, 0.9506], ["O", 0.6952, 0.7922, 0.4195]]}, "structure_after_r2scan": {"lattice_angstrom": [[11.45, -0.12, 0.163], [-0.12, 11.926, 0.056], [0.163, 0.056, 11.551]], "sites_fractional": [["O", 0.2453, 0.505, 0.5121], ["Mg", 0.1213, 0.5994, 0.5889], ["O", 0.004, 0.5157, 0.4873], ["O", 0.3696, 0.9305, 0.0445], ["La", 0.6194, 0.9354, 0.445], ["Mg", 0.1491, 0.3556, 0.1274], ["O", 0.6176, 0.4737, 0.2065], ["La", 0.3031, 0.6003, 0.0984], ["O", 0.2216, 0.2777, 0.6509], ["O", 0.057, 0.4112, 0.9983], ["La", 0.1438, 0.4051, 0.819], ["O", 0.8437, 0.2337, 0.176], ["Mg", 0.9, 0.1626, 0.3293], ["O", 0.2727, 0.9822, 0.2825], ["O", 0.9716, 0.7842, 0.1054], ["La", 0.1414, 0.1118, 0.748], ["La", 0.7985, 0.103, 0.6132], ["La", 0.3196, 0.6755, 0.4035], ["O", 0.4845, 0.5616, 0.4071], ["La", 0.6565, 0.5312, 0.0191], ["O", 0.9411, 0.7032, 0.5887], ["O", 0.2614, 0.5345, 0.9079], ["Mg", 0.2751, 0.1466, 0.2471], ["La", 0.0469, 0.8656, 0.6182], ["O", 0.683, 0.2932, 0.6018], ["O", 0.0993, 0.5967, 0.7561], ["O", 0.4519, 0.464, 0.6995], ["O", 0.8551, 0.5394, 0.9678], ["O", 0.0317, 0.2134, 0.8784], ["Mg", 0.7479, 0.8378, 0.7696], ["Mg", 0.6945, 0.0583, 0.9179], ["O", 0.3852, 0.313, 0.8866], ["La", 0.9988, 0.5757, 0.0985], ["O", 0.278, 0.4352, 0.2105], ["O", 0.7083, 0.6844, 0.7142], ["O", 0.386, 0.7647, 0.8007], ["Mg", 0.4119, 0.4759, 0.8653], ["O", 0.6564, 0.8987, 0.8952], ["O", 0.7974, 0.0374, 0.0493], ["Mg", 0.2541, 0.9157, 0.9191], ["La", 0.1178, 0.3788, 0.4006], ["La", 0.4587, 0.3739, 0.2996], ["La", 0.859, 0.3192, 0.903], ["O", 0.7638, 0.9008, 0.6135], ["O", 0.1887, 0.1994, 0.1127], ["O", 0.2252, 0.0205, 0.5616], ["Mg", 0.146, 0.0202, 0.3986], ["O", 0.7529, 0.1661, 0.8033], ["La", 0.6375, 0.1349, 0.1798], ["La", 0.002, 0.1174, 0.0705], ["O", 0.4834, 0.7848, 0.5161], ["O", 0.6462, 0.7184, 0.0939], ["O", 0.7917, 0.0545, 0.4025], ["O", 0.1918, 0.1902, 0.3879], ["O", 0.6352, 0.2696, 0.335], ["O", 0.9092, 0.2929, 0.4348], ["O", 0.7255, 0.5861, 0.4899], ["La", 0.3695, 0.1518, 0.9949], ["La", 0.8056, 0.3899, 0.2769], ["O", 0.1559, 0.8549, 0.789], ["O", 0.8922, 0.8027, 0.8608], ["O", 0.108, 0.9697, 0.9997], ["La", 0.8303, 0.4235, 0.5687], ["O", 0.3896, 0.747, 0.2134], ["O", 0.4185, 0.287, 0.4886], ["Mg", 0.2884, 0.1778, 0.5236], ["O", 0.1877, 0.7426, 0.9963], ["La", 0.9647, 0.6742, 0.3748], ["Mg", 0.0448, 0.8297, 0.9322], ["O", 0.5651, 0.0751, 0.5607], ["Mg", 0.2265, 0.686, 0.8322], ["O", 0.6695, 0.3965, 0.8711], ["O", 0.0216, 0.419, 0.2334], ["Mg", 0.3423, 0.3955, 0.5924], ["Mg", 0.4145, 0.9148, 0.2095], ["O", 0.4331, 0.196, 0.1951], ["La", 0.1504, 0.8573, 0.1783], ["O", 0.4769, 0.5878, 0.9728], ["La", 0.5448, 0.6124, 0.6094], ["O", 0.5729, 0.9596, 0.2483], ["O", 0.8379, 0.587, 0.2368], ["O", 0.321, 0.0364, 0.8163], ["O", 0.5712, 0.1511, 0.979], ["O", 0.1432, 0.6671, 0.258], ["La", 0.3527, 0.8924, 0.6539], ["La", 0.8963, 0.617, 0.7827], ["Mg", 0.7805, 0.7412, 0.5548], ["La", 0.7936, 0.8462, 0.0572], ["O", 0.2159, 0.7462, 0.5626], ["La", 0.5666, 0.2683, 0.7796], ["Mg", 0.8976, 0.935, 0.3579], ["O", 0.0056, 0.0447, 0.2679], ["O", 0.0449, 0.8697, 0.4059], ["O", 0.9834, 0.0499, 0.6449], ["Mg", 0.5769, 0.2256, 0.4908], ["La", 0.6427, 0.6537, 0.3009], ["O", 0.9263, 0.4149, 0.7447], ["La", 0.4953, 0.7951, 0.966], ["O", 0.7876, 0.7999, 0.3804]]}, "run_times": ["r²SCAN and HSE06 on the channel's crystal in our DFT code (4 atoms): 11 s on 16 vCPUs (Intel Xeon).", "melt, quench and vibrations of the glass with PET-MAD, 6 runs (99 atoms): 1,630 to 2,164 s each on 4 vCPUs (AMD EPYC).", "r²SCAN relaxation of the glass in our DFT code, 6 runs (99 atoms): 138 to 864 s each on 16 vCPUs (AMD EPYC, Intel Xeon).", "levels of the glass in our DFT code, once with HSE06 and twice with dielectric-dependent PBE0, 6 runs (99 atoms): 284 to 482 s each on 16 vCPUs (AMD EPYC, Intel Xeon).", "melt and quench of the insulator on the channel with PET-MAD, 10 runs (285 atoms): 633 to 2,396 s each on 16 vCPUs (AMD EPYC, Intel Xeon).", "r²SCAN relaxation of the stack in our DFT code, 10 runs (375 atoms): 370 to 866 s each on 16 vCPUs (AMD EPYC, Intel Xeon)."]}